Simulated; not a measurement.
{"formula": "GdCu3(OH)6Cl3", "space_group": "P-3m1", "property": "magnetic ordering temperature, exchange couplings and magnons", "method": {"name": "r²SCAN+U (U = 3 eV on Cu) fit to collinear orders' energies, with a classical Monte Carlo", "program": "The DFT code and UppASD 6.0.2", "known_error": "Our tests had too few crystals with such spins to give its error."}, "notes": ["These values belong to the calculated collinear order, which may well not be the real one, and another order would have others.", "The couplings are from the energies of collinear orders, with the relaxed crystal held. 13 runs were made, in cells of up to 38 atoms. The k-meshes have 24 to 48 points. The order's distortion, which is averaged out of the structure, is left out of these runs too. It lowers the calculated order, so the model can understate that order's stability and its ordering temperature.", "Without a U, this fit gave KCuF₃ five times its measured temperature, so with spins on Cu its temperatures may be far too high.", "The model leaves out anisotropy, which can hold a collinear order against a small gain.", "The Curie–Weiss temperature is much rougher than an ordering temperature, and can have the wrong sign where couplings compete.", "A coupling's neighbours are the number of such pairs that an atom of its first site has, on average.", "With a U the couplings and magnons may still be too strong. Classical spins order too low, which can hide that in the temperature.", "The remaining notes are on the crystal's structure and ground state.", "In our tests on ten oxides and oxychlorides of divalent Cu, the gap in r²SCAN with a U missed measured ones by 0.4 eV on average, and was from 1.0 too narrow to 0.4 too wide.", "r²SCAN+U can choose the wrong magnetic order, or give one to a crystal that really has none."], "caution": "Some of these results are doubtful; see the notes after them.", "values": {"neel_temperature_K": null, "mean_field_temperature_K": null, "curie_weiss_temperature_K": -2.8, "model_keeps_the_order": false, "magnon_bandwidth_meV": null, "mean_spins_with_what_they_induce_μB": {"Gd": 7.0, "Cu": 1.0}, "chief_couplings": [{"pair": "Gd–Cu", "distance_Å": 3.41, "neighbours": 6, "spins": "33% opposed", "J_meV": 0.23}, {"pair": "Gd–Cu", "distance_Å": 6.56, "neighbours": 12, "spins": "67% opposed", "J_meV": -0.01}, {"pair": "Cu–Cu", "distance_Å": 3.41, "neighbours": 4, "spins": "67% opposed", "J_meV": -3.01}, {"pair": "Cu–Cu", "distance_Å": 5.9, "neighbours": 4, "spins": "33% opposed", "J_meV": -0.07}, {"pair": "Gd–Gd", "distance_Å": 5.6, "neighbours": 2, "spins": "opposed", "J_meV": -0.19}]}, "structure": {"cell": {"a": 6.814, "c": 5.601}, "sites": [["Gd", "1a", 0, 0, 0], ["Cu", "3e", 0.5, 0, 0], ["O", "6i", 0.193, 0.807, 0.1326], ["H", "6i", 0.2085, 0.7915, 0.3036], ["Cl", "1b", 0, 0, 0.5], ["Cl", "2d", "1/3", "2/3", 0.6332]], "relaxed_in": "r²SCAN+U (U = 3 eV on Cu)", "starting_structure": "a calculated one from the Open Quantum Materials Database"}, "ground_state": {"method": "r²SCAN+U", "program": "dft", "energy_above_hull_meV_per_atom": 0, "magnetic_order": "antiferromagnetic", "kind_of_order_is_decided_in_this_method": false}, "notes_on_the_results": {"notes": ["They are fitted to E = −Σ J e·e over pairs of unit vectors, so a positive J favours parallel spins. There are 7 couplings, out to 6.6 Å, which take in those of longer bonds. Of the couplings, 2 are too small to tell from none, and taken as none. The fit has no separate term for one bond within that reach, at 6.56 Å, so its coupling is either missing or taken in by others. The fit misses the energies by 0.02 meV per spin, where those energies span 6.6 meV per spin.", "All of one atom's couplings add up to: Gd +0.87, Cu +4.09 meV. In such a sum each counts as positive where it favours this order. In the model, parallel spins lie 6.0 meV per spin above this order, with the structure held.", "Cooled in UppASD, the model ends in a spiral or canted state, 0.75 meV per spin below this order. That gain is 31.4% of the cooled state's energy. In that state the Cu–Cu pairs at 3.41 Å that are parallel in this order have a mean cosine of −0.50, and the Cu–Cu pairs at 3.41 Å that are opposed in this order have a mean cosine of −0.50.", "In a classical Monte Carlo (UppASD) the cooled state orders at 1.4 K, against 24 K in mean field. Since that state isn't the collinear order that was calculated, neither of its temperatures is given as a value. In one direction its order has next to no stiffness, since its layers or chains are hardly coupled or since couplings cancel, and a lone layer or chain of such spins never quite orders. So the Monte Carlo's figure is only an estimate: the temperature at which the order spreads across the finite sample that was simulated, or across one of its layers. Whether and where the real crystal orders would depend on its anisotropy and on quantum fluctuations, which are left out.", "With the same couplings, quantum spins that all had one S would have mean-field and Curie–Weiss temperatures (S + 1)/S times as large as these classical ones. But the model's moments differ in size, and if the real spins do too, no such factor holds.", "The remaining notes are on the crystal's structure and ground state.", "The magnetic order is undecided, since the lowest states are too close to rank with confidence.", "In its magnetic order, a distortion shifts atoms by up to 0.03 Å, which is averaged out in the structure that is given."]}, "run_times": {"this_property": ["r²SCAN+U single point, 10 runs (38 atoms, spin-polarised): from 8 s to 28 s (both of those: 36 k-points) on 16 vCPUs, summing to 2.8 min.", "r²SCAN+U single point, 3 runs (19 atoms, 48 k-points, spin-polarised): 19 to 24 s each on 4 vCPUs (Intel Xeon), summing to 62 s.", "UppASD, classical Heisenberg Monte Carlo temperature scan with the model's ground state (8 spins and 62 couplings per cell, supercells of some thousands of spins): 32 s on 16 vCPUs (AMD EPYC).", "Together these used 57 vCPU-minutes."]}}